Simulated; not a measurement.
{"material": "amorphous Si₅₅Mg₄₅ oxide", "nominal_atomic_percent": {"Mg": 17.65, "O": 60.78, "Si": 21.57}, "how_its_cells_were_made": "The learned potential PET-MAD-S 1.6 cooled 6 melts of about 102 atoms (starting temperature 3500 to 4200 K) at 78 to 93 K/ps, with its pressure corrected to DFT's, to 45% of their starting temperature, and then to 300 K in a few ps. VASP, in r²SCAN+rVV10 without spin, then relaxed each glass's atoms and volume at 0 K. Springs kept the hot anions from pairing. So fast a quench leaves more disorder than a real glass has, and the composition may really crystallise or unmix.", "cell": "Number 3 of 6. One cell's values scatter about the glass's.", "atoms_in_the_cell": {"Mg": 18, "O": 62, "Si": 22}, "structure": {"method": "A learned potential's quench, last relaxed in r²SCAN+rVV10 by our DFT code.", "cubic_cell_side_angstrom": 10.713, "positions_angstrom": {"Mg": [[4.78, 8.25, 3.12], [10.35, 5.72, 1.0], [6.1, 0.36, 9.13], [1.44, 7.08, 3.39], [8.33, 8.79, 7.78], [5.82, 1.29, 5.96], [10.03, 9.85, 3.08], [7.71, 6.32, 6.49], [3.47, 9.84, 8.86], [0.79, 8.22, 8.41], [2.8, 3.39, 5.71], [3.9, 6.53, 8.84], [1.39, 4.06, 2.75], [8.42, 1.49, 4.62], [8.85, 10.22, 10.61], [10.49, 3.84, 7.9], [3.16, 7.35, 0.65], [5.25, 9.11, 6.35]], "O": [[4.58, 2.95, 6.29], [3.16, 5.68, 10.41], [0.96, 7.24, 1.25], [5.35, 3.99, 0.25], [0.02, 8.38, 4.14], [1.93, 6.65, 8.06], [9.12, 5.16, 7.5], [10.07, 8.26, 6.93], [8.37, 10.58, 8.62], [9.11, 6.62, 5.05], [6.65, 3.27, 7.66], [7.77, 7.05, 8.43], [5.27, 4.5, 3.41], [7.89, 1.09, 6.43], [6.82, 7.5, 0.9], [6.86, 9.69, 10.26], [5.85, 10.24, 4.79], [8.94, 2.49, 8.38], [10.49, 0.7, 7.36], [6.72, 2.42, 4.37], [7.2, 3.35, 1.91], [4.67, 8.02, 10.04], [3.21, 3.03, 9.91], [9.45, 1.35, 0.45], [8.84, 9.15, 1.65], [9.97, 6.11, 9.88], [4.6, 7.52, 7.33], [4.8, 7.53, 4.86], [2.76, 8.68, 2.98], [7.31, 8.54, 6.05], [4.33, 0.27, 10.23], [1.0, 6.64, 5.6], [2.17, 8.71, 10.21], [3.32, 5.54, 6.05], [2.62, 5.49, 3.55], [3.24, 0.37, 2.05], [6.89, 2.18, 10.05], [8.73, 6.57, 2.3], [7.95, 4.68, 3.97], [1.2, 0.15, 3.71], [2.15, 1.1, 8.58], [4.39, 6.62, 2.03], [3.29, 4.09, 1.66], [8.5, 10.29, 4.2], [5.52, 1.48, 1.45], [7.87, 4.6, 9.7], [1.84, 1.27, 6.0], [5.15, 9.45, 1.48], [7.0, 8.28, 3.39], [1.88, 9.63, 7.47], [5.08, 10.62, 7.55], [0.02, 3.72, 1.27], [2.01, 2.74, 4.02], [4.58, 4.77, 8.38], [5.89, 5.4, 6.23], [0.49, 2.94, 9.52], [10.65, 5.38, 3.26], [10.25, 1.94, 4.58], [0.83, 9.79, 1.58], [10.35, 8.96, 10.0], [1.33, 4.25, 6.82], [1.39, 1.56, 0.49]], "Si": [[8.72, 5.85, 8.94], [5.31, 4.08, 7.18], [8.92, 1.0, 7.63], [5.88, 8.61, 0.18], [10.64, 2.37, 0.39], [7.88, 7.94, 2.03], [1.92, 2.13, 9.78], [4.64, 6.53, 6.06], [0.79, 8.64, 0.37], [1.83, 5.79, 6.73], [2.11, 10.09, 2.59], [7.23, 9.4, 4.63], [1.06, 1.56, 4.55], [6.71, 3.72, 3.45], [4.53, 0.24, 1.09], [3.97, 5.23, 2.71], [10.4, 7.61, 5.5], [9.14, 5.72, 3.66], [1.38, 0.41, 7.31], [6.23, 2.76, 0.77], [7.58, 3.22, 8.96], [3.76, 4.27, 0.07]]}}, "density": {"method": "The volume that VASP's r²SCAN+rVV10 gave after the learned potential's quench.", "known_error": "It was 4% from the measured density (root mean square) in 45 oxide glasses and dense films.", "g_per_cm3": 2.76}, "thermal_conductivity": {"method": "Calculated by the harmonic theory of Allen and Feldman, in r²SCAN+rVV10 without spin, by our plane-wave PAW DFT code. That relaxed the cell's atoms again at its volume, to 0.003 eV/Å, and found its force constants by perturbation theory, at 500 eV and Γ. They were interpolated to 4×4×4 wavevectors, with the long-ranged forces of the Born charges. A mode's diffusivity sums its couplings to the others by the heat flux, and we gave that sum's delta function a Gaussian's standard deviation of 1.4 meV, which is four spacings of the lower half of the modes. The modes have Bose–Einstein statistics, and the structure is frozen at every temperature. Anharmonicity, the long free paths of sound waves, any electrons' heat and a film's interfaces are left out.", "known_error": "It usually reads low, and it failed its check on films. For about 55 bulk oxide glasses at room temperature, it gave a median 0.8 of the measured value, and 0.65 to 1.1 for eight in ten. About a quarter of those were measured as diffusivities, which we multiplied by our own heat capacities. For 19 oxide and nitride films the median was 0.8 too, but that range was 0.5 to 1.6, and it predicted the changes between one laboratory's films no better than assuming none. In–Zn and In–Ga–Zn oxides read 0.45 to 0.75, and no oxide of Hf or Zr could be checked. Other temperatures are nearly unchecked, and the cold values can be much lower still, as Si₃N₄'s was at 100 K.", "at_300_k_w_per_m_k": 1.06, "along_x_y_and_z_at_300_k_w_per_m_k": [1.06, 1.04, 1.08], "by_temperature_w_per_m_k": {"100 K": 0.497, "150 K": 0.724, "200 K": 0.878, "250 K": 0.984, "300 K": 1.06, "400 K": 1.16, "500 K": 1.22, "600 K": 1.26}}, "dielectric_response": {"method": "Perturbation theory in r²SCAN+rVV10 by our DFT code, on a shifted 2×2×2 mesh, with the ions' part from the harmonic modes at Γ. One soft mode can dominate that part in a cell.", "known_error": "These weren't themselves checked against measurements. In 356 oxide cells both constants were a median 2% above those of a method in VASP, whose static constant erred by about 25% against measured oxides. That one was 1.6 to 1.8 times too high for five of nine films with much La or Zr, and only 0.4 to 0.6 of the four highest measured constants, those of Nb₂O₅, SrTa₂O₆, LaLuO₃ and a bismuth borate.", "electronic_dielectric_constant": 2.54, "static_dielectric_constant": 7.71, "mean_born_charges_e": {"Mg": 2.04, "O": -1.68, "Si": 3.08}}, "run_times": ["r²SCAN+rVV10 relaxation, perturbation theory with a field and Allen–Feldman sums in our DFT code (102 atoms): 463 s on 16 vCPUs (AMD EPYC)."]}